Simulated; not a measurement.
{"formula": "BaIrGe", "space_group": "P4/nmm", "property": "relaxed structure and formation energy", "method": {"name": "r²SCAN+rVV10", "program": "dft", "known_error": "On layered crystals in our tests, it missed measured formation enthalpies by 0.08 eV per atom and volumes by 1.9% on average. Its competing phases and elements may have used any of our builds. Put on one zero, their energies agreed within 0.13 meV per atom in nine of ten, but about one magnetic run in fifty ended in another state."}, "notes": ["A learned potential took the relaxation's first steps, and DFT finished it. No distortion of lower symmetry was looked for, except any that an order of spins or orbitals brings, so the crystal may be unstable against one.", "In our tests the cohesive energies of 22 transition metals missed by 0.4 eV per atom on average, and a compound carries its elements' errors in proportion.", "The states at the Fermi level are averaged over about 0.1 eV.", "The formation energy is relative to bcc Ba, fcc Ir and diamond Ge."], "structure": {"origin_choice": 2, "cell": {"a": 4.194, "c": 9.604}, "sites": [["Ba", "2c", 0.25, 0.25, 0.2934], ["Ir", "2a", 0.75, 0.25, 0], ["Ge", "2c", 0.25, 0.25, 0.8649]], "relaxed_in": "r²SCAN+rVV10", "before_relaxation": {"source": "a calculated one from the Open Quantum Materials Database", "space_group": "P4/nmm", "origin_choice": 2, "cell": {"a": 4.24, "c": 9.752}, "sites": [["Ba", "2c", 0.25, 0.25, 0.2924], ["Ir", "2a", 0.75, 0.25, 0], ["Ge", "2c", 0.25, 0.25, 0.8647]]}}, "values": {"formation_energy_eV_per_atom": -0.663, "energy_above_hull_meV_per_atom": 0, "cohesive_energy_eV_per_atom": 5.29, "band_gap_eV": 0.0, "states_at_fermi_level_per_eV_per_atom": 0.49, "unenhanced_sommerfeld_coefficient_mJ_per_K2_per_mol_of_atoms": 1.15, "density_g_per_cm3": 7.91, "volume_Å3_per_atom": 28.15, "magnetic_order": "antiferromagnetic", "kind_of_order_is_decided_in_this_method": false, "net_moment_μB_per_formula_unit": 0.0, "dimensions_of_bonding": 2, "is_polar": false, "nearest_neighbours_Å": {"Ir–Ge": 2.47, "Ba–Ge": 3.33}, "neighbours": {"Ba": "4 Ge at 3.33 Å, 4 Ir at 3.51 Å and 4 Ba at 4.19 Å [1 more Ge at 4.11 Å]", "Ir": "4 Ge at 2.47 Å, 4 Ir at 2.97 Å and 4 Ba at 3.51 Å", "Ge": "4 Ir at 2.47 Å and 4 Ba at 3.33 Å"}, "shortest_distances_of_other_pairs_Å": {"Ge–Ge": 3.94}, "lowest_mixture_of_other_formulas": [{"formula": "BaIr2Ge2", "space_group": "I4/mmm", "share_of_atoms": 0.625, "formation_energy_eV_per_atom": -0.687, "structure_is_by_analogy": true}, {"formula": "Ba2Ge", "space_group": "Pnma", "share_of_atoms": 0.25, "formation_energy_eV_per_atom": -0.662, "structure_is_from": "the Materials Project"}, {"formula": "BaIr2", "space_group": "P4_332", "share_of_atoms": 0.125, "formation_energy_eV_per_atom": -0.299, "structure_is_by_analogy": true}], "energy_above_that_mixture_meV_per_atom": -31}, "notes_on_the_results": {"notes": ["The hull is built from a list of measured and predicted phases of these elements, in the same method. Most of those were relaxed by a learned potential and then loosely by DFT, which in a few left the potential's cell as it was. Unlike the crystal, the competing phases and elements weren't searched for opposed orders of spins that no one atom holds, which could lower some of them.", "The strongest bonds, judged by their lengths, form layers, and the shortest contact between those is Ba–Ba at 4.95 Å.", "Another structure of this formula, one built by analogy with a form of BaPtGe, in space group P2_13, lies 21 meV per atom above the crystal.", "The relaxed crystal is itself among the listed phases, one from OQMD.", "The magnetic order is undecided, since the lowest states are too close to rank with confidence. Each spin is spread over several atoms or lies between them. The spin density's absolute value adds up to 0.37 μB per formula unit, and the moments within atomic spheres, without their signs, to 0.05. The state that counts as parallel spins has a net moment of 0.36 μB per formula unit. DFT often gives a metal weak moments that the real one lacks, so this one's may not be real.", "Its bands and formation energy have no values with spin–orbit coupling, since the run with it ended with other moments than the run without, which may or may not be the coupling's doing. Those runs have no gap, with the coupling or without it."]}, "run_times": {"relaxation_and_ground_state": ["The learned potential PET-MAD, first guess at the structure, which DFT may not use (6 atoms): 18 s on 4 vCPUs (Intel Xeon).", "r²SCAN+rVV10 single point, 26 runs: from 5 s (6 atoms, 100 k-points, spin-polarised, light settings) to 3.7 min (12 atoms, 648 k-points, spin-polarised) on 4 vCPUs, summing to 17 min.", "r²SCAN+rVV10 single point, 2 runs (12 atoms, 108 k-points, spin-polarised, light settings): 13 to 22 s each on 16 vCPUs (AMD EPYC).", "r²SCAN+rVV10 relaxation, 3 runs (6 atoms): from 12 s (576 k-points, 5 steps) to 20 s (576 k-points, spin-polarised, 5 steps) on 16 vCPUs (AMD EPYC), summing to 48 s.", "r²SCAN+rVV10 relaxation, 2 runs: 26 s (6 atoms, 256 k-points, 6 steps) and 1.9 min (12 atoms, 288 k-points, spin-polarised, 4 steps) on 4 vCPUs.", "r²SCAN+rVV10 single point (12 atoms, 98 k-points, spin-polarised, light settings): 77 s on 4 vCPUs (AMD EPYC).", "r²SCAN+rVV10 single point with band energies (12 atoms, 288 k-points, bands at 100 k-points, spin-polarised): 4.2 min on 4 vCPUs (Intel Xeon).", "r²SCAN+rVV10 single point with density of states (12 atoms, 50 k-points, 400-point k-mesh for the density of states, spin-polarised): 68 s on 4 vCPUs (Intel Xeon).", "r²SCAN+rVV10+SOC single point with density of states (12 atoms, 50 k-points, 400-point k-mesh for the density of states): 22 min on 4 vCPUs (Intel Xeon).", "Together these used 3.6 vCPU-hours."]}}